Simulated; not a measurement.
{"formula": "VCrAl", "space_group": "I4mm", "property": "orbital make-up of the electronic states", "method": {"name": "r²SCAN, with Löwdin's projections of the states", "program": "our DFT code", "known_error": "In our tests on 61 crystals, our DFT code and VASP agreed within 0.05 eV on a centre and 1 point on a share nine times in ten, but another choice of orbitals often changes a share by 10 to 60% of itself, and typically moves a centre by 0.1 eV, or by 0.3 for an early metal's d and 0.7 for a metal's p."}, "notes": ["Our DFT code projects the states on free atoms' orbitals, made orthogonal by Löwdin's method, and our own script averages over energy, so counts and shares are approximate.", "A shell's centre is the mean energy of the middle 80% of its filled states, over all its element's atoms, and its marks are the means around their 10% and 90% points. Its count includes its share of the bonds, so a formally empty shell has one too.", "Energies are from the valence-band top, and states are counted down to −17 eV. A shell may have gaps between its marks, so its centre is a mean and needn't be a level. Weight in a distant band can pull a mark far out, and the centre too.", "The shares of the highest filled and the lowest empty state are means over any states that are degenerate with them. Those within 0.3 eV can differ, since a flatter band nearby can outweigh that state.", "The rest of the states lies in shells that aren't named, such as most elements' outer s, or in no orbital, as between the atoms. Most metals' empty p shells aren't projected on, so their neighbours' counts and shares take in part of that weight.", "The remaining notes are on the crystal's structure and ground state.", "r²SCAN puts the magnetic metals Cr, Fe and Co too low in energy beside many of their compounds, so one that has been made can seem unstable, most of all where that element is among its competing phases.", "r²SCAN can choose the wrong magnetic order, or give one to a crystal that really has none."], "caution": "The crystal's structure or ground state is in some doubt; see the notes after the results.", "structure": {"cell": {"a": 3.125, "c": 8.598}, "sites": [["V", "2a", 0, 0, 0], ["Cr", "2a", 0, 0, 0.358], ["Al", "2a", 0, 0, 0.6826]], "relaxed_in": "r²SCAN", "starting_structure": "a calculated one from the Open Quantum Materials Database"}, "values": {"filled_shells": {"V 3d": {"electrons_per_atom": 3.9, "centre_eV": -1.66, "lower_mark_eV": -3.5, "upper_mark_eV": -0.5}, "Cr 3d": {"electrons_per_atom": 5.2, "centre_eV": -1.96, "lower_mark_eV": -3.6, "upper_mark_eV": -0.9}, "Al 3p": {"electrons_per_atom": 2.4, "centre_eV": -3.15, "lower_mark_eV": -6.3, "upper_mark_eV": -1.0}}, "shares_within_0.3_eV_of_the_valence_band_top_percent": {"V 3d": 68, "Cr 3d": 22, "Al 3p": 3, "the rest": 8}, "shares_within_0.3_eV_of_the_conduction_band_bottom_percent": {"Cr 3d": 58, "V 3d": 25, "Al 3p": 12, "the rest": 5}, "shares_of_the_highest_filled_state_percent": {"V 3d": 42, "Cr 3d": 34, "Al 3p": 3, "the rest": 20}, "shares_of_the_lowest_empty_state_percent": {"Cr 3d": 69, "V 3d": 10, "Al 3p": 5, "the rest": 16}}, "ground_state": {"method": "r²SCAN", "program": "our DFT code", "energy_above_hull_meV_per_atom": 24, "magnetic_order": "ferrimagnetic"}, "notes_on_the_results": {"notes": ["The remaining notes are on the crystal's structure and ground state.", "Calculated moments can open a gap as narrow as this crystal's in one that is really a metal, as r²SCAN's do in TaSe₂, though a real gap may also be wider."]}, "run_times": {"this_property": ["Our DFT code, r²SCAN single point with density of states (3 atoms, 10×10×10 k-mesh, 19×19×19 k-mesh for the density of states, spin-polarised): 60 s on 4 vCPUs (AMD EPYC)."]}}